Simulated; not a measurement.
{"formula": "Cr5Ga", "space_group": "Cmmm", "property": "magnetocrystalline anisotropy and orbital moments", "method": {"name": "r²SCAN with spin–orbit coupling, in the projected form, by second variation, summed by tetrahedra", "program": "dft", "known_error": "On 20 ferromagnetic metals in our tests, given their measured structures and orders, it had the measured easy direction for 16 and the anisotropy constant within a factor of two for 10, but another order can reverse its sign. r²SCAN has no unique form for spins that can tilt. On 60 random magnets with small cells, in the DFT code but with smearing, older PAW data and coarser k-meshes, the spin–orbit part in its multicollinear form, which we trust less, differed from the projected form's by a median of 21%, and had the other sign for 6. In the projected form, second variation came within 10% of self-consistent runs for 56 of the 58 of those that had both."}, "notes": ["The anisotropy field is 2K/M, the magnetic hardness is √(K/μ₀M²), and the bound on the energy product is for a coercivity as large as that field.", "The anisotropy is for 0 K, and includes the dipolar energy. We haven't tested the orbital moments against measurements.", "The remaining notes are on the crystal's structure and ground state.", "r²SCAN can give a metal moments that are too large, or that the real one lacks, and can choose the wrong order.", "r²SCAN's large moments on Cr made several metals' volumes over 5% too large in our tests."], "structure": {"cell": {"a": 4.219, "b": 12.648, "c": 2.997}, "sites": [["Cr", "2a", 0, 0, 0], ["Cr", "4i", 0, 0.3301, 0], ["Cr", "4j", 0, 0.1653, 0.5], ["Ga", "2c", 0.5, 0, 0.5]], "relaxed_in": "r²SCAN", "starting_structure": "a calculated one from the Alexandria database"}, "values": {"anisotropy_constant_MJ_per_m3": 0.043, "anisotropy_energy_meV_per_magnetic_atom": 0.0043, "easy_axis": "a", "hard_axis": "b", "direction_is_clear_of_the_k_point_error": true, "anisotropy_field_T": 0.25, "magnetic_hardness_parameter": 0.54, "bound_on_the_energy_product_kJ_per_m3": 37, "spin_magnetisation_T": 0.43, "orbital_moments_μB": {"spins along a": {"Cr1": -0.01, "Cr2": -0.011, "Cr3": -0.011}, "spins along c": {"Cr1": -0.01, "Cr2": -0.01, "Cr3": -0.011}}}, "ground_state": {"method": "r²SCAN", "program": "dft", "energy_above_hull_meV_per_atom": null, "magnetic_order": "ferrimagnetic"}, "notes_on_the_results": {"notes": ["In the calculated order, spins are opposed in all of the Cr2–Cr3 pairs at 2.57 Å and in all of the Cr1–Cr3 pairs at 2.57 Å. An element's sites are numbered as they come in the structure. The real crystal's pattern can be another.", "Spin–orbit coupling is added to the collinear state by second variation. In r²SCAN the spin moments within atomic spheres are Cr1 2.63, Cr2 2.66, Cr3 −2.56, Ga −0.06 μB.", "The easiest direction is a. Spins along c cost 0.0043 meV per magnetic atom more, and along b, the hardest, 0.0101. The barrier between the first two is K = 0.043 MJ/m³, to within about 0.002 from the k-points and how they are summed.", "In meV per magnetic atom, the energy along c less that along a is made of +0.0078 from spin–orbit coupling in second variation with smearing, −0.0004 from removing the smearing and −0.0030 from the dipolar fields between the atoms (without a sample's shape). Half the change in each element's spin–orbit energy is Cr +0.0081, Ga −0.0003. That splits what two elements cause together equally between them, and would add up to the first part if second order were exact.", "Orbital moments are means over a site's atoms, projected on orthogonalised (Löwdin) atomic orbitals, in second variation, and positive where parallel to the atom's spin.", "The dipolar part is summed over the spin density of the run without spin–orbit coupling. It leaves out each atom's field on itself, taking an atom to be all the points that lie nearest to it. With touching spheres as the atoms, it would be −0.0025 meV per magnetic atom, in place of −0.0030.", "In its projected form, r²SCAN sees the spin density only along the direction that is being tested, so a tilt of the spins away from that direction has no exchange field.", "The finest k-mesh has 3,888 points. The directions' energies are summed on it by tetrahedra, which have no smearing but converge more slowly with the k-mesh. The density, the spin and orbital moments and the elements' shares have a Gaussian smearing of 0.1 eV. The PAW data and the cutoff, of 528 eV, are the defaults of the DFT code.", "The remaining notes are on the crystal's structure and ground state.", "The energy above the hull isn't given."]}, "run_times": {"this_property": ["r²SCAN single point (6 atoms, 486 k-points, spin-polarised): 10 s on 4 vCPUs (Intel Xeon).", "NumPy and SciPy, dipolar sum over the spin density: 2 s on 4 vCPUs (Intel Xeon).", "r²SCAN single point with force-theorem magnetic anisotropy, continued from the converged state (6 atoms, 486 k-points, 3,888-point k-mesh for the non-self-consistent bands, spin-polarised): 94 s on 4 vCPUs (Intel Xeon).", "Together these used 7.1 vCPU-minutes."]}}